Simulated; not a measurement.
{"formula": "Cs2CoU3O12", "space_group": "R-3m", "property": "magnetic ground state among collinear orders", "method": {"name": "r²SCAN+U (U = 2.3 eV on Co and 1 eV on uranium)", "program": "dft", "known_error": "On oxides and halides with a U in our tests, it told rightly whether a magnet has a net moment or is an antiferromagnet in 158 of 184, missed measured ordered moments by 0.3 μB on average, and gave an order to 10 of 11 that really have none."}, "notes": ["The moments are spins alone, and a site's is that within a sphere whose radius is about 0.4 of its atom's shortest bond.", "The values with spin–orbit coupling rest on a further run, with no atom moved and the spins started along c. All the others leave it out.", "In our tests on oxides, the gap in r²SCAN with a U missed measured ones by 0.5 eV on average, and was about as often too wide as too narrow.", "With spin–orbit coupling a gap in r²SCAN+U is usually too narrow, so it needn't be nearer the real one than the gap without."], "caution": "Some of these results are doubtful; see the notes after them.", "structure": {"cell": {"a": 7.841, "c": 17.358}, "sites": [["Cs", "6c", 0, 0, 0.372], ["Co", "3a", 0, 0, 0], ["U", "9d", 0.5, 0, 0.5], ["O", "18h", 0.1139, 0.8861, 0.9399], ["O", "18h", 0.1272, 0.8728, 0.1991]], "relaxed_in": "r²SCAN+U (U = 2.3 eV on Co and 1 eV on uranium)", "starting_structure": "a calculated one from the Alexandria database"}, "values": {"magnetic_order": "antiferromagnetic", "kind_of_order_is_decided_in_this_method": true, "net_moment_μB_per_formula_unit": 0.0, "site_moments_μB": {"Co": [1.04, -1.04]}, "with_spin_orbit": {"sizes_of_spin_moments_μB": {"Co": 1.05}}, "without_it_on_the_same_k_points": {"sizes_of_spin_moments_μB": {"Co": 1.04}}, "list_of_orders": [{"order": "the ground state's order (spins opposed in 2/3 of the Co–Co pairs at 7.35 Å)", "energy_meV_per_magnetic_atom": -0.9}, {"order": "spins opposed in all of the Co–Co pairs at 7.35 Å", "energy_meV_per_magnetic_atom": -0.8}, {"order": "spins opposed in 1/3 of the Co–Co pairs at 7.35 Å", "energy_meV_per_magnetic_atom": -0.7}, {"order": "parallel spins", "energy_meV_per_magnetic_atom": 0}]}, "ground_state": {"method": "r²SCAN+U", "program": "dft", "energy_above_hull_meV_per_atom": 65}, "notes_on_the_results": {"notes": ["By their coarse meshes of k-points, the list's energies can be several meV off.", "Spins are opposed in 2/3 of the Co–Co pairs at 7.35 Å and in 2/3 at 7.84 Å. The spins form alternating (012) layers, 5.3 Å apart. With its spins parallel, the net moment is 1.00 μB per formula unit, which counts the spin outside the spheres too. The spins lie 7.3 Å or more apart and hardly couple, so they would be paramagnetic at all but the lowest temperatures.", "This is the lowest state found from eight collinear starts. The list's distances and energies, per Co, are from rougher runs with fewer k-points, on the structure relaxed from parallel spins. With the full k-points, and relaxed only where that promised a gain, this state lies 0.9 meV per Co below parallel spins. Relaxing this order promised next to no gain, so its structure is the one to which the parallel start relaxed. The list leaves out the state without moments, which lies at +346.", "The electrons with a U may settle in several states, and this is the lowest that a search found in this cell. A run that starts from free atoms' orbitals, with high parallel spins, ends instead in another insulating state with moments of 3.2 μB. That lies 51 meV per atom above the lowest state that a search of the orbitals finds, with both on a starting guess that a learned potential had relaxed and DFT hadn't.", "The ground state's band edges weren't searched for again with spin–orbit coupling, so its gap with that may be too wide."]}}